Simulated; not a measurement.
{"property": "XPS core-level shifts at a defect", "host": "4H-SiC", "formula": "SiC", "space_group": "P6_3mc", "defect": "Ge on a site of Si next to an interstitial H", "symbol": "Ge_Si–H_i(+1)", "charge": 1, "series": ["Core-level shifts of Ge in 4H-SiC", "Core-level shifts of the host's atoms around a guest on a site of Si next to an interstitial H in 4H-SiC"], "method": "Every value is calculated by DFT, and not measured, in the plane-wave PAW program VASP 6.6.1. The cell has 160 sites, on a lattice from r²SCAN in our DFT code, with one mean-value k-point, a cutoff of 410 eV, a finer grid for the density than usual and the PAW files C, Ge_d_GW, H and Si_GW. The start is the lowest state of this charge in an earlier search of many sites, shapes and spins, in r²SCAN and HSE06. Its relaxation is in the meta-GGA r²SCAN, as a closed shell. That state's bonds, charges and core levels are used to choose at most three atoms, within 5.5 Å of the defect. On that structure, r²SCAN, the screened hybrid HSE06 and the GGA PBEsol give each one's binding energy as the difference of two total energies (ΔSCF), without and with a whole core hole. Its electron leaves the cell, the valence electrons relax, and the atoms and the other core electrons are held. The hole has no spin, and there is no spin–orbit coupling. Such an energy holds a constant of the PAW file, so only its shift is given, from a reference in the same supercell. Our own code aligns each cell with the perfect one by its far atoms' core levels, and takes out the potential of a charged defect's images, as Kumagai and Oba's point charges (Phys. Rev. B 89, 195205) in the crystal's calculated static permittivity. Bader charges are from critic2, with the smooth valence density summed in the whole density's basins, so they can differ from all-electron ones. The warm-ups start from neutral atoms' density, which in a charged cell draws a harmless warning from VASP's mixer (BRMIX).", "definitions": "A positive shift is to a higher binding energy. It's that between two peaks of one sample, with one Fermi level, in the limit of few defects. A defect that moves the Fermi level also moves all the peaks together, which isn't counted. A charged defect's own potential is counted, with no screening by free carriers or by a nearby defect of the other sign. The initial-state part is from the Kohn–Sham core level in the ground state, and the screening part is the rest, which is negative where the electrons screen the hole better than at the reference. The final state is the one that an SCF with a closed shell reached, and there are no satellites, widths or intensities. Few atoms lie beside a dilute defect, so a shift doesn't show that its peak could be seen. A small v is a vacancy.", "lab_check": "This method missed its lab check, whose mark was a mean miss of 25%. On 36 shifts of a host's atom with one or two known bonds changed, r²SCAN's mean miss was 0.63 eV, or 56% of the measured shifts' mean size (59% in HSE06 and 52% in PBEsol). Of the 34 that were measured at 0.3 eV or more, it gave 33 the right sign and 1 almost no shift, but it gave the smaller shift of Si–H in silicon the wrong sign. All are lines of O, C, Si, Ge or As, so no metal's line was checked, and none was measured at a lone defect in a bulk crystal. They are of the same bond at a surface, at an interface or in a film, where its strain, screening and charge differ. Our shift was too large in 13 of the 14 where our defect was charged (mostly O–H), and too small in 15 of the 22 where it was neutral. On 6 shifts between two forms of a guest, mostly in heavily doped or implanted samples, r²SCAN's mean miss was 2.55 eV (89%), with every sign right. Most of that miss is from two shifts in SiO₂ between forms of opposite charge, which it made about 2.5 times too large.", "known_error": "In our tests in r²SCAN, a cell about twice as large moved 35 shifts at 16 charged defects by a mean 0.02 eV (1.5% of their mean size) and at most 0.08, and 12 shifts at 6 neutral ones by a mean 0.04 eV (6%) and at most 0.15, at a deep defect in silicon. A cutoff of 600 eV with harder PAW files for the light elements moved 20 shifts by a mean 0.01 eV (0.7%). Like atoms' core levels in the perfect cells differ by up to 0.04 eV, and mostly by under 0.01, so a shift of under 0.1 eV means little. Searching 61 defects again, with three times the random moves, found a lower state at 7 of their 183 stable charges (4%).", "notes": ["H has no core level.", "In our tests on a few gas molecules, the frozen core of this PAW file for Si made Si 2p shifts about 10% larger than all-electron ΔSCF's in PySCF with bonds to F or Cl, and about 20% with bonds to O."], "lines": [{"line": "Ge 2p", "atom": "Ge2", "which": "the defect's own Ge", "neighbours_in_r²SCAN": "4 C at 1.94 to 2.04 Å", "Bader_charge_in_r²SCAN_e": 1.54, "against": "the line of Ge_Si(0) in the same crystal", "shift_eV": {"r²SCAN": 0.94, "HSE06": 0.97, "PBEsol": 0.88}, "agreement_between_methods": "The three methods agree on the sign. They span 0.09 eV, or 10% of their mean size.", "parts_in_r²SCAN_eV": {"initial_state": 0.92, "screening": 0.02}, "alignment_and_images_included_in_r²SCAN_eV": 0.35, "reference_sites_in_r²SCAN": [{"neighbours": "4 C at 1.96 Å", "Bader_charge_e": 1.49}]}, {"line": "C 1s", "atom": "C3", "which": "a C that is bonded to H, and is on or near a site of its own, 1.1 Å from the nearest part of the defect", "neighbours_in_r²SCAN": "1 H at 1.11 Å, 3 Si at 1.93 to 2.03 Å and 1 Ge at 2.04 Å", "Bader_charge_in_r²SCAN_e": -2.15, "against": "the line of C on the same kind of site in the perfect crystal", "shift_eV": {"r²SCAN": 1.47, "HSE06": 1.46, "PBEsol": 1.38}, "shift_from_the_mean_line_of_all_its_sites_eV": {"r²SCAN": 1.5, "HSE06": 1.48, "PBEsol": 1.41}, "agreement_between_methods": "The three methods agree on the sign. They span 0.09 eV, or 6% of their mean size.", "parts_in_r²SCAN_eV": {"initial_state": 1.52, "screening": -0.05}, "alignment_and_images_included_in_r²SCAN_eV": 0.33, "reference_sites_in_r²SCAN": [{"share": 0.5, "neighbours": "4 Si at 1.88 to 1.90 Å", "Bader_charge_e": -2.77, "shift_from_the_mean_eV": -0.03}, {"is_this_atom's": true, "share": 0.5, "neighbours": "4 Si at 1.89 Å", "Bader_charge_e": -2.77, "shift_from_the_mean_eV": 0.03}]}, {"line": "Si 2p", "atom": "Si4", "which": "of the Si at and around the defect, the one with the largest initial-state shift, which is on or near a site of its own, 1.8 Å from the nearest part of the defect", "neighbours_in_r²SCAN": "4 C at 1.84 to 2.03 Å", "Bader_charge_in_r²SCAN_e": 2.76, "against": "the line of Si on the same kind of site in the perfect crystal", "shift_eV": {"r²SCAN": 0.95, "HSE06": 0.98, "PBEsol": 0.9}, "shift_from_the_mean_line_of_all_its_sites_eV": {"r²SCAN": 0.93, "HSE06": 0.96, "PBEsol": 0.88}, "agreement_between_methods": "The three methods agree on the sign. They span 0.08 eV, or 8% of their mean size.", "parts_in_r²SCAN_eV": {"initial_state": 0.99, "screening": -0.04}, "alignment_and_images_included_in_r²SCAN_eV": 0.32, "reference_sites_in_r²SCAN": [{"is_this_atom's": true, "share": 0.5, "neighbours": "4 C at 1.88 to 1.89 Å", "Bader_charge_e": 2.77, "shift_from_the_mean_eV": -0.02}, {"share": 0.5, "neighbours": "4 C at 1.89 to 1.90 Å", "Bader_charge_e": 2.76, "shift_from_the_mean_eV": 0.02}]}], "structure_in_r²SCAN": {"shape": "One H lies between the sites, with 1 C at 1.11 Å. One Ge lies on a 4-fold site of Si, with 4 C at 1.94 to 2.04 Å. Those two atoms are 3.13 Å apart. The site of Si that holds Ge is of kind 2 of 2, which has 4 C at 1.89 to 1.90 Å in the perfect crystal.", "largest_force_eV_per_Å": 0.03, "triplet_above_the_closed_shell_at_this_structure_and_k_point_eV": 3.02, "nearest_and_most_shifted_atoms": {"columns": "atom, x, y and z (Å from the defect's middle), Bader charge (e), and initial-state shift (eV; C 1s, Ge 2p and Si 2p) from its own site in the perfect crystal, or for one of the defect's own atoms from its reference", "rows": ["H1 0.016 1.439 -0.610 +0.16 –", "Ge2 -0.016 -1.439 0.611 +1.54 +0.92", "C3 -0.019 0.496 -0.024 -2.15 +1.52", "Si4 -0.020 0.326 -2.048 +2.76 +0.99", "C5 1.583 -2.310 -0.046 -2.44 +0.66", "C6 -1.617 -2.310 -0.045 -2.44 +0.66", "C7 -0.017 -1.384 2.563 -2.43 +0.71", "Si8 1.600 1.290 0.677 +2.77 +0.65", "C9 -0.018 2.143 -2.535 -2.75 +0.58", "Si10 -1.630 1.291 0.671 +2.77 +0.61", "C11 1.529 3.041 -0.007 -2.77 +0.45", "C12 -1.564 3.042 -0.008 -2.77 +0.43", "Si13 1.535 3.043 -1.908 +2.77 +0.42", "Si14 -1.570 3.041 -1.907 +2.77 +0.41", "Si15 -0.017 3.934 0.630 +2.76 +0.36", "Si16 1.531 -4.080 0.618 +2.77 +0.32"]}, "references": {"Ge_Si(0)": "One Ge lies on a 4-fold site of Si, with 4 C at 1.96 Å. The site of Si that holds Ge is of kind 2 of 2, which has 4 C at 1.89 to 1.90 Å in the perfect crystal."}, "primitive_cell_Å": ["3.0779 0.0000 0.0000", "-1.5390 2.6655 0.0000", "0.0000 0.0000 10.0772"], "supercell_matrix": [[0, 4, 0], [2, -1, -1], [-5, -2, 0]], "nearest_image_Å": 12.3}, "run_times": ["r²SCAN relaxation in VASP, with core levels and a triplet's single point, 2 runs (160 to 161 atoms): 384 to 444 s each on 16 vCPUs (AMD EPYC).", "r²SCAN relaxation of the perfect cell in VASP, with core levels (160 atoms): 178 s on 16 vCPUs (AMD EPYC).", "r²SCAN single point in VASP, and its Bader charges in critic2, 3 runs (160 to 161 atoms): 349 to 429 s each on 16 vCPUs (AMD EPYC).", "r²SCAN single points without a core hole and with each, in VASP, from a semilocal warm-up, 4 runs (160 to 161 atoms): 279 to 649 s each on 16 vCPUs (AMD EPYC, Intel Xeon).", "HSE06 single point without a core hole, in VASP, from a semilocal warm-up, 3 runs (160 to 161 atoms): 427 to 793 s each on 16 vCPUs (AMD EPYC).", "HSE06 single point with a core hole, in VASP, from a semilocal warm-up, 8 runs (160 to 161 atoms): 405 to 1,114 s each on 16 vCPUs (AMD EPYC, Intel Xeon).", "PBEsol single points without a core hole and with each, in VASP, from a semilocal warm-up, 4 runs (160 to 161 atoms): 99 to 376 s each on 16 vCPUs (AMD EPYC, Intel Xeon).", "PBEsol single point without a core hole, in VASP, from a semilocal warm-up (160 atoms): 79 s on 16 vCPUs (AMD EPYC)."]}